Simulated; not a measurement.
{"formula": "YScO3", "space_group": "Ibca", "property": "Bader charges", "method": {"name": "r²SCAN, with Bader's analysis of the density", "program": "our DFT code", "known_error": "In our tests on over 100 crystals, our DFT code's and VASP's mean charges of an element differed by 0.01 e in the median, and by about 0.3 e at most, in perchlorates, where our DFT code's match a calculation with all the electrons."}, "notes": ["A Bader charge is not an oxidation state: in a salt it's usually smaller, and in an alloy it also counts how the atoms share the space.", "Our own script averages the atoms' charges, and gives any maximum of the density on a bond between two like atoms of a non-metal or metalloid to those atoms.", "The remaining notes are on the crystal's structure and ground state.", "The gap in r²SCAN is typically 20 to 30% too narrow, by our tests."], "caution": "The crystal's structure or ground state is in some doubt; see the notes after the results.", "structure": {"cell": {"a": 10.187, "b": 10.213, "c": 10.293}, "sites": [["Y", "8d", 0.25, 0.0322, 0], ["Y", "8e", 0, 0.25, 0.0361], ["Sc", "8b", 0.25, 0.25, 0.25], ["Sc", "8c", 0.4626, 0, 0.25], ["O", "16f", 0.1098, 0.1505, 0.8744], ["O", "16f", 0.1163, 0.1082, 0.1616], ["O", "16f", 0.1577, 0.1224, 0.6182]], "relaxed_in": "r²SCAN", "starting_structure": "an ordered model of a disordered alloy, made by putting other elements into a structure from the Materials Project or the Crystallography Open Database and relaxing it with the learned potential PET-OMat"}, "values": {"mean_charges_e": {"Y": 2.2, "Sc": 2.1, "O": -1.43}, "mean_basin_volumes_Å3": {"Y": 12.6, "Sc": 8.9, "O": 15.2}}, "ground_state": {"method": "r²SCAN", "program": "our DFT code", "energy_above_hull_meV_per_atom": 38, "magnetic_order": "none"}, "notes_on_the_results": {"notes": ["The remaining notes are on the crystal's structure and ground state.", "Another structure of this formula, one from the Materials Project in space group Pnma, lies 23 meV per atom below the crystal."]}, "run_times": {"this_property": ["Our DFT code, r²SCAN single point with Bader charges (40 atoms, 72 k-points): 17 s on 16 vCPUs (AMD EPYC)."]}}